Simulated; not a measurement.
{"formula": "CdSnSbP", "space_group": "Cc", "property": "point defect", "of": {"defect": "Ni on Sn's site"}, "method": {"name": "HSE06 supercell at one k-point, with the atoms held where r²SCAN+rVV10 left them after a search in PBEsol, and corrected for its size", "program": "VASP 6.6.1, with our DFT code for the band gap and the permittivities, our DFT code for the step to the valence-band top, our DFT code for the search for higher spins, and pydefect 0.10.1 for the correction", "known_error": "Twelve levels of V to Ni in five semiconductors, none an oxide or halide, lay 0.2 eV too near the valence band on average and up to 0.75. Any check of this hybrid's levels against measurement, here or in the notes, used r²SCAN's step from the supercell's highest filled level to the valence-band top. None was repeated with the hybrid's own step, which is used here. That step is calculated in our DFT code, and is taken to be the same in VASP."}, "notes": ["Only the nearest neighbours are listed, so longer bonds may be left out."], "caution": "Some of these results are doubtful; see the notes after them.", "values": {"host_band_gap_eV": 0.59, "stable_charges": [0, -1, -2], "transition_levels": [{"charges": "0/-1", "above_valence_band_eV": 0.05, "below_conduction_band_eV": 0.54}, {"charges": "-1/-2", "above_valence_band_eV": 0.42, "below_conduction_band_eV": 0.17}]}, "structure": {"cell": {"a": 8.801, "b": 8.81, "c": 7.432, "beta": 125.24}, "sites": [["Cd", "4a", 0, 0.1485, 0], ["Sn", "4a", 0.0355, 0.3877, 0.5012], ["Sb", "4a", 0.1457, 0.121, 0.7504], ["P", "4a", 0.1446, 0.3806, 0.251]], "relaxed_in": "r²SCAN+rVV10", "starting_structure": "a calculated one from the Open Quantum Materials Database"}, "ground_state": {"method": "r²SCAN+rVV10", "program": "our DFT code", "energy_above_hull_meV_per_atom": 20, "magnetic_order": "none"}, "notes_on_the_results": {"notes": ["Charges from +2 to −4 were calculated, in a supercell of 48 atoms whose images lie 11.5 Å apart. There, at one mean-value k-point, away from Γ, VASP relaxed 34 defect structures with PBEsol, and then, with r²SCAN+rVV10, the best at each charge that the defect held. A relaxation stops, often at its first step in the second functional, once it is predicted to gain under 4 meV more in the first or 8 meV in the second, and that gain is counted. One that runs out of steps may have up to 50 meV left. The size correction (after Kumagai and Oba) uses a static permittivity of 13.7 to 14.7 by axis, from our DFT code's perturbation theory with r²SCAN. That functional gives this crystal a direct gap of only 0.31 eV, so the permittivity is a rough one, from a coarse k-mesh that avoids the points of high symmetry.", "VASP then ran HSE06 on four of the defect's structures and on the perfect cell, with the atoms held. Those are the states that were stable in r²SCAN or might become so, with any other spin that lay lowest in PBEsol but that neither of the two could hold, and the hybrid hasn't tested any other charge. The valence-band top is the perfect cell's highest level, moved by HSE06's own step from its k-point to the true top, and the gap of 0.6 eV is HSE06's by our DFT code. These values leave out spin–orbit coupling, which narrows the ground state's gap by 0.07 eV. The step from the perfect cell's highest filled level to the valence-band top is 0.38 eV, by two HSE06 runs in our DFT code on r²SCAN+rVV10's structures: the perfect supercell at its one k-point, and the crystal's own cell on a k-mesh. Having only one k-point shifts that level, usually downwards through the exact exchange, and counting the step from it cancels that error.", "As the Fermi level rises through the gap, the defect's charge goes from 0 to −1, then −2. (0/−1) lies 0.05 eV above the valence-band top and 0.54 eV below the conduction-band bottom. (−1/−2) lies 0.42 eV above the valence-band top and 0.17 eV below the conduction-band bottom. No positive state was found to be stable in the gap (though the crossing (+1/0) lies only 0.16 eV inside the valence band).", "Counting from the valence-band top, the study from r²SCAN+rVV10's energies, in the same gap, has (0/−1) at 0.28 eV.", "At a charge of −2, with two unpaired electrons and 75% of the atoms' spin on one Ni, it has 2 P at 2.19 Å and 2 Sb at 2.53 Å, where Sn had 2 P at 2.54 Å and 2 Sb at 2.80 Å. At a charge of −1, with one unpaired electron and 80% of the atoms' spin on one Ni, it has 2 P at 2.17 Å and 2 Sb at 2.52 Å, where Sn had 2 P at 2.54 Å and 2 Sb at 2.80 Å. At a charge of 0, it has 2 P at 2.16 Å and 2 Sb at 2.51 Å, where Sn had 2 P at 2.54 Å and 2 Sb at 2.80 Å.", "Where a closed shell's last filled and first empty orbitals lay close in energy and were at least partly localised, our DFT code relaxed it in r²SCAN+rVV10 both without spin and as a triplet. For the charge of 0, where they lay 0.30 eV apart, the triplet was then relaxed in VASP too, and there it lies 0.04 eV higher than the closed shell. So the spin at 0 is unsure in r²SCAN+rVV10. Our DFT code then ran HSE06 on both spins, each held at its own structure in r²SCAN+rVV10. In HSE06 the triplet at 0 is 0.04 eV lower than the closed shell, but the closed shell is kept, since the other's wide orbital gains too much by exchange with itself in so small a cell. That is too near for HSE06 to settle the spin. At the closed shell's structure instead, the triplet lies 0.08 eV higher than the closed shell. No state with opposed spins and no net moment was sought.", "At a charge of −2, HSE06 leaves a force of 1.1 eV/Å, net of any in the perfect cell, on an atom, so that state might gain up to some tenths of an eV by relaxing.", "Where Ni has a partly filled d or f shell, its levels are less sure, since its structures and spins come from semilocal functionals, and a hybrid too can misplace such a shell. That near the conduction-band bottom, and at so high a charge, (−1/−2) may not lie in the gap at all, given the error of the correction for the cell's size.", "In r²SCAN another spin lay about as low at a charge of −1. The hybrid may not have been run with that spin, so such a charge may be more stable than it seems here.", "The remaining notes are on the crystal's structure and ground state.", "In r²SCAN+rVV10, a gap as narrow as this crystal's is often half the real one, or less."]}, "run_times": {"this_property": ["Our DFT code, r²SCAN single point, 2 runs (8 atoms): 9 s (36 k-points) and 16 s (180 k-points) on 4 vCPUs (Intel Xeon 6975P-C).", "Our DFT code, r²SCAN single point with band energies, 5 runs (8 atoms): from 8 s (100 k-points, bands at 1 k-point) to 52 s (100 k-points, bands at 177 k-points) on 4 vCPUs, summing to 1.8 min.", "Our DFT code, HSE06 single point with band energies (8 atoms, 75 k-points, bands at 4 k-points): 2.3 min on 16 vCPUs (AMD EPYC).", "Our DFT code, r²SCAN DFPT permittivity and Born charges with their ground state (8 atoms, 32 k-points): 2.9 min on 4 vCPUs (AMD EPYC 9R45).", "Our DFT code, r²SCAN DFPT Γ-point phonons with their ground state (8 atoms, 32 k-points): 21 min on 4 vCPUs (AMD EPYC 9R45).", "pydefect, finite-size charge corrections, 41 runs: 2 to 3 s each on 4 vCPUs, summing to 99 s.", "Our DFT code, r²SCAN+rVV10 relaxation of a supercell's atoms, to compare its spins, 4 runs (48 atoms, 1 k-point): from 2.3 min (2 steps) to 9.7 min (spin-polarised, 4 steps) on 4 vCPUs (Intel Xeon), summing to 22 min.", "Our DFT code, HSE06 single point of a supercell, to compare its spins, 3 runs (48 atoms, 1 k-point): from 1.7 min to 5.3 min (spin-polarised) on 4 vCPUs (Intel Xeon), summing to 12 min.", "Our DFT code, HSE06 single point of the perfect supercell for the step to the valence-band top (48 atoms, 1 k-point): 15 s on 16 vCPUs (Intel Xeon).", "Our DFT code, HSE06 single point with band edges for the step to the valence-band top (8 atoms, 100 k-points): 10 s on 16 vCPUs (Intel Xeon).", "Its runs, timed or not, include those on the perfect crystal, and the semilocal search for the defect's structures."]}}